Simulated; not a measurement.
{"formula": "Ag2ScAlTe4", "space_group": "I-4", "property": "spin–orbit splittings at the band edges", "method": {"name": "r²SCAN with spin–orbit coupling", "program": "dft", "known_error": "In our tests on 11 semiconductors with no atom heavier than tellurium, r²SCAN's split-off energies were typically 5% under the measured ones (in Carrier and Wei, arXiv:cond-mat/0403409), while its gaps are usually too narrow, and its spin splittings have had only one test against measurement (Sakano et al., arXiv:1205.3005)."}, "notes": ["The bands, and so the gap, were made self-consistent with spin–orbit coupling, with no atom moved.", "Coordinates of k are in the reciprocal axes of the conventional cell.", "The remaining notes are on the crystal's structure and ground state.", "r²SCAN+rVV10 puts Cu's and Ag's filled d levels too high, so such a compound's gap is typically 0.6 to 1.1 eV too narrow, and can close."], "values": {"r²SCAN_gap_without_the_coupling_eV": 1.59, "r²SCAN_gap_with_the_coupling_eV": 1.51, "valence_top_at": "near k = (0.16, 0.07, 0)", "conduction_bottom_at": "zone-boundary point k = (0, 0, 1)", "valence_spin_splitting_meV": 87, "valence_spin_splitting_coefficient_α_eV_Å": 0.23, "conduction_spin_splitting_meV": 0, "conduction_spin_splitting_coefficient_α_eV_Å": "under 0.05"}, "structure": {"cell": {"a": 6.351, "c": 12.629}, "sites": [["Ag", "2a", 0, 0, 0], ["Ag", "2c", 0, 0.5, 0.25], ["Sc", "2b", 0, 0, 0.5], ["Al", "2d", 0, 0.5, 0.75], ["Te", "8g", 0.2386, 0.2623, 0.63]], "relaxed_in": "r²SCAN+rVV10", "starting_structure": "a calculated one from the Alexandria database"}, "ground_state": {"method": "r²SCAN+rVV10", "program": "dft", "energy_above_hull_meV_per_atom": 100, "magnetic_order": "none"}, "notes_on_the_results": {"notes": ["Without the coupling, neither edge is a threefold level that lies clear of the other bands, so no split-off energy is given.", "Spins at the valence edge: the band's two branches lie 87 meV apart. The edge lies 0.172 Å⁻¹ from Γ, where time reversal makes them meet, and 24 meV higher than the band there. Near Γ they part by 2αk, with a linear coefficient α of 0.23 eV Å across [0 0 1] and next to nothing along it. The spins turn the opposite way to k as k goes round the point, in Dresselhaus's pattern. Their component along any one axis makes up at most 50% of their squared length, with each direction of k weighted by its splitting squared. Rashba's pattern makes up 0% of the spins' squared length, with the same weights.", "Spins at the conduction edge: the band's two branches lie within 1 meV of each other. Near the zone-boundary point k = (0, 0, 1) they have no splitting that is linear in k, or one with a coefficient under 0.05 eV Å. The fit gives about 0.020, which is too small to be resolved here."]}, "run_times": {"this_property": ["r²SCAN single point, 2 runs (8 atoms): 10 s (36 k-points) and 19 s (144 k-points) on 4 vCPUs (AMD EPYC).", "r²SCAN single point with band energies, 3 runs (8 atoms, 36 k-points): from 12 s (bands at 15 k-points) to 20 s (bands at 49 k-points) on 4 vCPUs (AMD EPYC), summing to 49 s.", "r²SCAN+SOC single point with band energies (8 atoms, 36 k-points, with a search for the band edges over many further k-points): 21 s on 16 vCPUs (AMD EPYC).", "Together these used 11 vCPU-minutes."]}}